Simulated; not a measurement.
{"film": "amorphous In–Ga–Zn oxide (In:Ga:Zn = 4:1:1)", "defect": "one N in place of an O", "series": "N atoms in place of O in amorphous In–Ga–Zn oxide (In:Ga:Zn = 4:1:1), from site to site", "method": "Plane-wave PAW DFT in our DFT code, at the one k-point (¼, ¼, ¼) and at the film's own fixed lattice. r²SCAN found the structures, with the middle of a smooth cutoff at 330 eV in the searches and then at 540 eV. HSE06, DD-PBE0 and HISS are single points at those structures, at 510 eV. DD-PBE0 has 1/ε∞ = 0.257 of exact exchange, by the film's calculated ε∞, and HISS is a double range-separated hybrid. An even number of electrons was relaxed without spin, and then tested for a lower magnetic state in r²SCAN, but not in the hybrids. \"HSE06, relaxed\" is no single point, but has each structure converged again in HSE06. At each charge DFT relaxed starting structures about the site. Where a first round of those gave a form of the wanted sort, with an even number of electrons, a learned potential proposed more. The lowest form of that sort was taken, which needn't be the lowest in the cell. Where hops were searched, it then settled, step by step, into any lower minimum that it reaches with its charge kept, either over less than 0.2 eV or, if that minimum is no hop away, by a way no higher than its lowest hop. The film wasn't annealed about it. At −1 it's the ion N³⁻ at the chosen O's site, or within 2.5 Å of it. At 0 that N has one hole, and at +1 it's bonded to a neighbouring O, wherever the two then lie. A lone N with two holes, or one that is bonded to several O, wasn't searched. A single hole counts as trapped if two atoms have at least 0.45 of its spin in r²SCAN, by Hirshfeld's moments. r²SCAN tends to spread a hole, and to distort the film too little about it. It may find none where a hybrid would, and the hybrids' single points may bind one too weakly. That, or a missed form, would make the correlation energy U too low. A formation energy has the Fermi level at the same method's conduction edge, counts N from ½N₂ and O from ½O₂ at rest, and has Kumagai and Oba's correction for a charge's images. A level (q/q′) is the Fermi level at which those charges' lowest forms tie. Unless they say otherwise, levels are counted from the same method's conduction edge in the perfect cell, with its atoms at rest, so a positive one is in the band. The valence edge is that cell's highest filled level, and a level under it means that the holes would rather be in the band. Two charges' forms may lie at different places, and what is calculated from both then includes the energy of that move. The edges are from a 2×2×2 mesh through Γ. Electrons that spread over more than a quarter of the atoms are the band's, and give no value. Atoms' charges and spins, lengths and harmonic wavenumbers are r²SCAN's, the last with all but the defect's own atoms held. A free energy adds the ideal gases, those atoms' modes and an O₂'s spin states, less the chosen O's three modes for each O of the film that those atoms include or replace, and no other change in the film's vibrations or edges. To see whether the glass itself had relaxed, each of r²SCAN's forms was undone and relaxed, which can miss a gain. A form one hop away wasn't, and may include one. It's the end of a hop that was recorded, and others may end lower. In, Ga and Zn count as bonded to O, F or N within 2.65, 2.35 and 2.5 Å, and to Cl within 0.35 more. Two anions are bonded within 2.1 Å, or 2.3 with Cl. A metal's count of O leaves out an added O₂. Its bond to O is broken or made if it passes that length by 0.15 Å on both sides. Coordinates are in Å from the middle of the defect's anions, or from the O that has most of a lone hole, as are a form's distances to the chosen site and to other forms. The film's change leaves out any atom that is added or taken out, with its bonds.", "film's_making": "The film is modelled by 7 cubic, periodic and stoichiometric cells of 174 atoms, with no surface and no hydrogen of their own. A learned potential cooled each from a melt, at 10 K/ps from 1,900 to 700 K, at no pressure. 1 more of this film's cells was dropped for beginning to crystallise. r²SCAN relaxed the cells to zero pressure, though a cube keeps a shear stress of about 1 GPa, and aged them: it put a vacancy (neutral, and +2) or a proton at each O, or a hydride beside each metal atom, relaxed, undid that and relaxed again, and kept any form that was over 0.04 eV lower with no O–O or metal–metal bond. A wider search can still find lower ones. A sputtered or ALD film isn't made so, and its structure may differ.", "known_errors": "At 30 sites of ten such defects in three compositions, r²SCAN's search was repeated with up to twice the starts and other random shakes. Of their 55 forms, 51 kept their energy within 0.05 eV. The other four differed by 0.3 to 0.5 eV (20 to 35% of r²SCAN's mean gap), two each way, so a search can miss a lower form. In cells four times as large, relaxed again in r²SCAN at the lower cutoff and with no new search, 55 formation energies moved by 0.13 eV, and 39 levels by 0.12 (root mean squares; both about 9% of that gap). Those of charged added O, of two holes and of two trapped electrons moved by up to 0.5. At the same structures, 16 r²SCAN levels differed in VASP by 0.04 eV, and 47 formation energies by 0.08 (root mean squares; 3 and 6% of that gap). From each method's conduction edge, 27 two-electron levels of added O, and of N, F or Cl in an O's place, lay on average 0.60 eV higher in r²SCAN than in the RPA with G₀W₀'s edge, and 0.42 higher in HSE06 (20 and 14% of G₀W₀'s gap). DD-PBE0's and HISS's differed from the RPA's by 2 and 4% of it (root mean squares).", "lab_check": "No energy or level of this defect in an amorphous film was compared with a measurement, so those and their trends with composition are unchecked. In crystals, the enthalpies of making Zn₃N₂, GaN and InN from their metals' oxides and N₂, with O₂ given off, were compared with measured ones, at 298 K and with r²SCAN's harmonic modes. HSE06's were 8% too low (0.39 eV for each N; a root mean square), which misses our bar of 0.2 eV, DD-PBE0's 8%, r²SCAN's 6% and HISS's 3%. HSE06's changes between metals were off by 22% of the measured changes, within our bar of 50%. In crystalline ZnO, the (0/−1) level's depth under the conduction edge was compared with a measured optical threshold. HSE06's was 45% too shallow (0.95 eV), which misses our bar of 0.3 eV, r²SCAN's 72%, DD-PBE0's 30% and HISS's 27%, though a threshold can overstate a level's depth. There HSE06 puts most of the neutral form's hole on N, as is observed. The level's change between oxides is unchecked. HSE06's gap of amorphous InGaZnO₄ is 21% under measured ones, and DD-PBE0's and HISS's are 8 to 9% over.", "cell": {"atoms": "In48 Ga12 Zn12 O102", "side_Å": 13.17, "film's_density_g/cm³": 6.37}, "site": "cell 5, site 151 (In2Ga), an O that was chosen at random, apart from its cell's others", "that_O_in_the_perfect_film": {"its_metals_(and_how_many_O_each_has)": "Ga at 1.82 Å (4 O), In at 2.11 Å (5 O), In at 2.17 Å (6 O)", "Bader_charge_e": -1.31, "electron's_potential_energy_over_the_mean_at_O_eV": 0.29, "atoms_within_3.5_Å_of_it_xyz": "O 0.00 0.00 0.00; Ga -1.81 -0.06 -0.23; In 0.97 -1.81 0.49; In 0.86 1.42 1.41; O 1.98 -0.48 1.68; O -2.15 1.58 -1.06; O -2.54 0.01 1.46; O 2.09 -1.58 -1.33; O -2.32 -1.47 -1.29; O -0.12 3.13 0.42; O 1.19 1.86 -2.29; O -0.77 -2.96 1.03; In 1.80 -0.07 -2.70; O -0.65 1.61 2.86"}, "cell's_gap_eV": {"r²SCAN": 1.22, "HSE06": 2.22, "DD-PBE0": 2.98, "HISS": 3.11, "HSE06, relaxed": 2.3}, "calculated_static_permittivity_in_the_correction": 14.0, "charges": [{"charge": "+1", "starting_structures": "33", "it_is": "N bonded to an O", "bonds": ["O–N at 1.531 Å"], "its_anions": [{"atom": "O", "its_metals_(and_how_many_O_each_has)": "In at 2.25 Å (6 O), In at 2.35 Å (6 O), In at 2.57 Å (6 O)", "Bader_charge_e": -0.89}, {"atom": "N", "its_metals_(and_how_many_O_each_has)": "Ga at 1.94 Å (3 O), In at 2.22 Å (5 O), In at 2.30 Å (4 O)", "Bader_charge_e": -0.9}], "from_the_chosen_site_Å": 1.18, "film's_change": {"furthest_move": "O by 1.26 Å", "move_over_0.5_Å": "1 O", "bonds_made": "1 In–O"}, "atoms_within_3.5_Å_xyz": "O 0.25 0.38 -0.62; N -0.25 -0.38 0.62; Ga -2.16 -0.67 0.57; In 0.46 0.81 2.35; In 1.35 -1.05 -1.96; In -1.47 0.99 -2.09; In 0.56 -2.43 1.30; O -2.68 0.91 -0.24; O -0.57 2.53 1.34; O 1.78 -2.31 -0.40; In 0.81 2.87 -0.26; O -0.81 -0.99 -2.76; O 2.09 1.86 1.34; O 1.28 -1.22 2.76; O -2.69 -2.11 -0.45", "its_own_atoms'_wavenumbers_cm⁻¹": [737, 614, 504, 385, 337, 282], "highest_filled_Kohn–Sham_level,_where_it's_over_the_valence_edge_and_lies_at_the_defect,_from_the_conduction_edge_eV": {"HSE06": -2.02, "DD-PBE0": -2.77, "HISS": -2.87, "HSE06, relaxed": -1.95}, "formation_energy_eV": {"r²SCAN": 5.44, "HSE06": 5.59, "DD-PBE0": 5.95, "HISS": 6.34, "HSE06, relaxed": 5.63}, "of_which_the_images'_correction_in_r²SCAN_eV": 0.1, "to_add_for_a_free_energy_eV": {"against": "1 bar of N₂ and 0.2 bar of O₂", "100 °C": -0.07}}, {"charge": "0", "starting_structures": "7, of which 1 shared their charge with a band, or had no bond to hold it", "its_anions": [{"atom": "N", "its_metals_(and_how_many_O_each_has)": "Ga at 1.92 Å (3 O), In at 2.12 Å (4 O), In at 2.13 Å (4 O)", "Bader_charge_e": -1.13, "spin": 0.82}], "atoms_with_at_least_0.1_of_the_hole's_spin": [{"atom": "N", "its_metals_(and_how_many_O_each_has)": "Ga at 1.92 Å (3 O), In at 2.12 Å (4 O), In at 2.13 Å (4 O)", "Bader_charge_e": -1.13, "spin": 0.82, "is_the_defect's_own_atom": true}], "from_the_chosen_site_Å": 0.52, "film's_change": {"furthest_move": "O by 1.21 Å", "move_over_0.5_Å": "2 O", "bonds_broken": "2 In–O", "bonds_made": "2 In–O"}, "atoms_within_3.5_Å_xyz": "N 0.00 0.00 0.00; Ga -1.81 -0.03 -0.65; In 1.02 -1.86 0.14; In 0.72 1.73 1.02; O -2.60 0.06 1.03; O 1.97 -1.53 -1.77; O -2.21 1.56 -1.53; O -0.83 -2.96 0.58; O -0.80 1.90 2.46; O -2.29 -1.44 -1.73; O 2.67 -1.34 1.29; O -0.24 3.26 -0.11; O 0.99 1.72 -2.63; O 2.42 2.52 0.01", "formation_energy_eV": {"r²SCAN": 4.68, "HSE06": 4.79, "DD-PBE0": 4.79, "HISS": 4.93, "HSE06, relaxed": 4.78}}, {"charge": "−1", "starting_structures": "25", "it_is": "a nitride ion", "its_anions": [{"atom": "N", "its_metals_(and_how_many_O_each_has)": "Ga at 1.86 Å (3 O), In at 2.06 Å (4 O), In at 2.08 Å (4 O)", "Bader_charge_e": -1.54}], "from_the_chosen_site_Å": 0.31, "film's_change": {"furthest_move": "O by 1.26 Å", "move_over_0.5_Å": "2 O", "bonds_broken": "2 In–O", "bonds_made": "2 In–O and 1 Zn–O"}, "atoms_within_3.5_Å_xyz": "N 0.00 0.00 0.00; Ga -1.84 -0.09 -0.29; In 0.84 -1.84 0.38; In 0.54 1.54 1.30; O 1.93 -1.67 -1.54; O -2.36 1.52 -1.17; O -2.75 0.00 1.35; O -2.48 -1.46 -1.38; In 1.56 -0.07 -2.80; O -0.40 3.19 0.25; O 0.96 1.87 -2.52; O -0.99 -3.01 0.92; O 2.52 -1.47 1.62; O 2.26 2.47 0.34; O -0.94 1.80 2.80", "its_own_atoms'_wavenumbers_cm⁻¹": [689, 648, 296], "highest_filled_Kohn–Sham_level,_where_it's_over_the_valence_edge_and_lies_at_the_defect,_from_the_conduction_edge_eV": {"r²SCAN": -0.51, "HSE06": -1.32, "DD-PBE0": -2.06, "HISS": -2.08, "HSE06, relaxed": -1.32}, "formation_energy_eV": {"r²SCAN": 4.59, "HSE06": 4.45, "DD-PBE0": 4.14, "HISS": 4.35, "HSE06, relaxed": 4.41}, "of_which_the_images'_correction_in_r²SCAN_eV": 0.07, "to_add_for_a_free_energy_eV": {"against": "1 bar of N₂ and 0.2 bar of O₂", "100 °C": -0.06}}], "between_the_charges'_forms_in_r²SCAN_Å": {"+1 and 0": 1.6, "+1 and −1": 1.2, "0 and −1": 0.4}, "levels_from_the_conduction_edge_eV": {"(+1/−1)": {"r²SCAN": -0.43, "HSE06": -0.57, "DD-PBE0": -0.91, "HISS": -0.99, "HSE06, relaxed": -0.61}, "(+1/0)": {"r²SCAN": -0.75, "HSE06": -0.81, "DD-PBE0": -1.16, "HISS": -1.41, "HSE06, relaxed": -0.85}, "(0/−1)": {"r²SCAN": -0.1, "HSE06": -0.34, "DD-PBE0": -0.65, "HISS": -0.57, "HSE06, relaxed": -0.37}}, "those_levels_over_the_valence_edge_eV": {"(+1/−1)": {"r²SCAN": 0.8, "HSE06": 1.65, "DD-PBE0": 2.07, "HISS": 2.11, "HSE06, relaxed": 1.69}, "(+1/0)": {"r²SCAN": 0.47, "HSE06": 1.42, "DD-PBE0": 1.82, "HISS": 1.69, "HSE06, relaxed": 1.45}, "(0/−1)": {"r²SCAN": 1.12, "HSE06": 1.89, "DD-PBE0": 2.32, "HISS": 2.53, "HSE06, relaxed": 1.93}}, "correlation_energy_U,_the_second_electron's_level_less_the_first's_eV": {"r²SCAN": 0.66, "HSE06": 0.47, "DD-PBE0": 0.5, "HISS": 0.84, "HSE06, relaxed": 0.48}, "stablest_of_these_charges_at_the_conduction_edge,_before_any_hop": {"r²SCAN": "−1", "HSE06": "−1", "DD-PBE0": "−1", "HISS": "−1", "HSE06, relaxed": "−1"}, "those_methods_agree_on_it": true, "formation_energy_of_this_site's_bare_vacancy,_before_any_settling_elsewhere,_by_charge_eV": {"+2": {"r²SCAN": 2.44, "HSE06": 2.64, "DD-PBE0": 3.32, "HISS": 3.78, "HSE06, relaxed": 2.71}, "0": {"r²SCAN": 3.71, "HSE06": 3.48, "DD-PBE0": 3.5, "HISS": 3.83, "HSE06, relaxed": 3.48}}, "energy_of_filling_it_from_½N₂,_with_electrons_at_the_conduction_edge_eV": {"from charge 0 to −1": {"r²SCAN": 0.87, "HSE06": 0.98, "DD-PBE0": 0.64, "HISS": 0.52, "HSE06, relaxed": 0.93}, "from charge +2 to −1": {"r²SCAN": 2.15, "HSE06": 1.82, "DD-PBE0": 0.82, "HISS": 0.57, "HSE06, relaxed": 1.69}}, "note_on_the_runs": "A run of rough relaxations has up to four, with the time of all and the steps of the longest.", "run_times": ["rough r²SCAN relaxations of a search, in our DFT code, 38 runs (174 atoms): 93 to 3,176 s each on 4 vCPUs (AMD EPYC, Intel Xeon).", "relaxations with a learned potential, and not DFT, 2 runs (174 atoms): 6 to 9 s each on one shared H100.", "r²SCAN relaxation and single point, in our DFT code, 3 runs (174 atoms): 233 to 488 s each on 8 vCPUs (AMD EPYC, Intel Xeon).", "single points in HSE06, DD-PBE0, HISS, with the search for lower states, in our DFT code, 3 runs (174 atoms): 48 to 108 s each on one H100.", "HSE06 relaxation and single point, in our DFT code, 3 runs (174 atoms): 26 to 53 s each on one H100.", "r²SCAN force constants by finite differences, in our DFT code, 3 runs (174 atoms): 281 to 449 s each on 8 vCPUs (AMD EPYC).", "the molecule N₂ in each method, with its modes, in our DFT code (2 atoms): 248 s on 8 vCPUs (Intel Xeon).", "the molecule O₂ in each method, in our DFT code (2 atoms): 58 s on one H200.", "rough r²SCAN relaxations of a search, in our DFT code (174 atoms): 53 s on 8 vCPUs (AMD EPYC).", "r²SCAN relaxation and single point, in our DFT code (174 atoms): 18 s on one H200.", "single points in HSE06, DD-PBE0, HISS, with the search for lower states, in our DFT code (174 atoms): 40 s on one H200.", "HSE06 relaxation and single point, in our DFT code (174 atoms): 23 s on one H200.", "single points in r²SCAN, HSE06, DD-PBE0, HISS, with the search for lower states, in our DFT code (174 atoms): 136 s on one H200.", "single points in HSE06, with the search for lower states, in our DFT code (174 atoms): 39 s on one H200."]}